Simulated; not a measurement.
{"formula": "RbTlS", "space_group": "Pnma", "property": "electric field gradients and quadrupole couplings", "method": {"name": "r²SCAN+rVV10", "program": "dft", "known_error": "In our tests on 74 crystals, 83 quadrupole couplings of various elements lay typically 10% from the measured ones, and within 25% four times in five, though small ones can be far off."}, "notes": ["The gradients are for atoms at rest. Vzz is the tensor's principal value of largest size. A coupling is the size of eQVzz/h, for the isotope's tabulated quadrupole moment Q (Stone, IAEA, INDC(NDS)-0833, 2021).", "Spin–orbit coupling is left out, which can move the gradients at and beside Tl. In our tests it moved some heavy elements' by next to nothing, and Bi's in Bi₂Se₃ by over half.", "We haven't compared a gradient at Tl with measurement, so the known error doesn't cover it.", "The remaining notes are on the crystal's structure and ground state.", "The gap in r²SCAN+rVV10 is typically 20 to 30% too narrow, by our tests."], "values": {"sites": {"Rb": {"Vzz_1e21_V_per_m2": 5.98, "asymmetry": 0.54, "Vzz_axis": "at 81° to its shortest bond (to S)", "isotope": "87Rb", "quadrupole_coupling_size_MHz": 19.3, "highest_NQR_line_MHz": 10.1}, "Tl": {"Vzz_1e21_V_per_m2": -15.9, "asymmetry": 0.26}, "S": {"Vzz_1e21_V_per_m2": -2.1, "asymmetry": 0.57, "isotope": "33S", "quadrupole_coupling_size_MHz": 3.52, "highest_NQR_line_MHz": 1.86}}}, "structure": {"cell": {"a": 7.708, "b": 4.077, "c": 12.315}, "sites": [["Rb", "4c", 0.0374, 0.25, 0.21], ["Tl", "4c", 0.2967, 0.25, 0.9583], ["S", "4c", 0.1514, 0.25, 0.6137]], "relaxed_in": "r²SCAN+rVV10", "starting_structure": "a calculated one from the Open Quantum Materials Database"}, "ground_state": {"method": "r²SCAN+rVV10", "program": "dft", "energy_above_hull_meV_per_atom": 0, "magnetic_order": "none"}, "run_times": {"this_property": ["r²SCAN+rVV10 single point with electric field gradients (12 atoms, 135 k-points): 36 s on 4 vCPUs (Intel Xeon)."]}}